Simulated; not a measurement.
{"formula": "CdZn3Se4", "space_group": "P-4m2", "property": "dielectric response", "method": {"name": "r²SCAN perturbation theory for the field, and r²SCAN+rVV10 finite displacements for the vibrations, at 0 K", "program": "dft", "known_error": "In our tests against measurements, in r²SCAN, electronic permittivities of main-group and closed-shell compounds were typically 4% too high (65 crystals), and static ones under 20 were 4% off (85, mostly measured at room temperature)."}, "notes": ["The indices and the reflectance, at normal incidence, hold well below the gap and above the vibrations, and the polarisability is by Clausius and Mossotti's relation. A single permittivity is a mean over directions, and the single index and the reflectance follow from the mean electronic permittivity. The principal indices are listed lowest first, and the birefringence is their spread.", "Tensors have x along a and y in the plane of a and b, and a Born tensor is that of the atom at its site's listed position, with a row for each direction of the field. An element's sites are numbered in the structure's order.", "The listed frequencies are harmonic, at Γ and transverse, with each degenerate set given once. Stability away from Γ wasn't calculated.", "The static permittivity is for a cell that keeps its shape, so it leaves out any part from a piezoelectric strain.", "The remaining notes are on the crystal's structure and ground state.", "The gap in r²SCAN+rVV10 is typically 20 to 30% too narrow, by our tests."], "values": {"static_permittivity": 9.56, "electronic_permittivity": 6.46, "ionic_permittivity": 3.11, "refractive_index": 2.54, "principal_refractive_indices": [2.537, 2.537, 2.55], "birefringence": 0.013, "reflectance_below_the_gap": 0.189, "electronic_polarisability_Å3_per_formula_unit": 29.3, "static_permittivity_tensor": [[9.62, 0, 0], [0, 9.62, 0], [0, 0, 9.46]], "electronic_permittivity_tensor": [[6.44, 0, 0], [0, 6.44, 0], [0, 0, 6.5]], "born_charges_e": [{"site": "Cd", "mean": 2.18, "tensor": [[2.07, 0, 0], [0, 2.07, 0], [0, 0, 2.39]]}, {"site": "Zn1", "mean": 2.07, "tensor": [[2.09, 0, 0], [0, 2.09, 0], [0, 0, 2.02]]}, {"site": "Zn2", "mean": 2.06, "tensor": [[2.14, 0, 0], [0, 2.08, 0], [0, 0, 1.98]]}, {"site": "Se1", "mean": -2.11, "tensor": [[-2.18, 0, 0], [0, -1.96, 0], [0, 0, -2.18]]}, {"site": "Se2", "mean": -2.08, "tensor": [[-2.13, 0, 0], [0, -2.1, 0], [0, 0, -2.01]]}], "infrared_active_frequencies_cm-1": [43, 57, 67, 106, 179, 184, 203, 205, 207, 212, 230], "permittivity_that_each_adds": [0.07, 0.0, 0.0, 0.01, 0.68, 0.16, 0.81, 1.18, 0.19, 0.01, 0.01], "other_optical_frequencies_cm-1": [113, 194, 234], "highest_polar_longitudinal_frequency_cm-1": 243}, "structure": {"cell": {"a": 4.051, "c": 11.604}, "sites": [["Cd", "1a", 0, 0, 0], ["Zn", "1d", 0, 0, 0.5], ["Zn", "2f", 0.5, 0.5, 0.2616], ["Se", "2g", 0, 0.5, 0.1432], ["Se", "2g", 0, 0.5, 0.6192]], "relaxed_in": "r²SCAN+rVV10", "starting_structure": "a calculated one from the Alexandria database"}, "ground_state": {"method": "r²SCAN+rVV10", "program": "dft", "energy_above_hull_meV_per_atom": 10, "magnetic_order": "none"}, "notes_on_the_results": {"notes": ["Of the 3.11 that the ions add to the mean permittivity, 1.18 comes from the vibration at 205 cm⁻¹ (kinetic energy 52% Zn and 48% Se), 0.81 from that at 203 cm⁻¹ (58% Zn and 40% Se) and 0.68 from that at 179 cm⁻¹ (67% Se and 31% Cd). The polar vibrations' mean frequency, weighted by what each adds and taken over inverse squares, is 197 cm⁻¹. That leaves out those under 179 cm⁻¹, which together add only 0.07.", "The lowest optical vibration's kinetic energy is 45% Cd, 36% Se and 20% Zn, and the highest one's 54% Zn and 46% Se."]}, "run_times": {"this_property": ["r²SCAN+rVV10 finite-difference Γ-point phonons with their ground state (8 atoms, 100 k-points): 45 s on 16 vCPUs (AMD EPYC).", "r²SCAN DFPT permittivity and Born charges with their ground state (8 atoms, 100 k-points, 324-point k-mesh for the density and further k-points of its own for the field's response): 48 s on 16 vCPUs (AMD EPYC).", "Together these used 25 vCPU-minutes."]}}